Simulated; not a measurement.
{"property": "XPS core-level shifts at a defect", "host": "wurtzite GaN", "formula": "GaN", "space_group": "P6_3mc", "defect": "Be on a site of Ga next to Ge on a site of Ga", "symbol": "Be_Ga–Ge_Ga(0)", "charge": 0, "series": ["Core-level shifts of Be in wurtzite GaN", "Core-level shifts of Ge in wurtzite GaN", "Core-level shifts of the host's atoms around a guest on a site of Ga next to Ge on a site of Ga in wurtzite GaN"], "method": "Every value is calculated by DFT, and not measured, in the plane-wave PAW program VASP 6.6.1. The cell has 156 sites, on a lattice from r²SCAN in our DFT code, with one mean-value k-point, a cutoff of 410 eV, a finer grid for the density than usual and the PAW files Be_GW, Ga_d_GW, Ge_d_GW and N. The start is the lowest state of this charge in an earlier search of many sites, shapes and spins, in r²SCAN and HSE06. Its relaxation is in the meta-GGA r²SCAN, as a closed shell. That state's bonds, charges and core levels are used to choose at most three atoms, within 5.5 Å of the defect. On that structure, r²SCAN, the screened hybrid HSE06 and the GGA PBEsol give each one's binding energy as the difference of two total energies (ΔSCF), without and with a whole core hole. Its electron leaves the cell, the valence electrons relax, and the atoms and the other core electrons are held. The hole has no spin, and there is no spin–orbit coupling. Such an energy holds a constant of the PAW file, so only its shift is given, from a reference in the same supercell. Our own code aligns each cell with the perfect one by its far atoms' core levels, and takes out the potential of a charged defect's images, as Kumagai and Oba's point charges (Phys. Rev. B 89, 195205) in the crystal's calculated static permittivity. Bader charges are from critic2, with the smooth valence density summed in the whole density's basins, so they can differ from all-electron ones. The warm-ups start from neutral atoms' density, which in a charged cell draws a harmless warning from VASP's mixer (BRMIX).", "definitions": "A positive shift is to a higher binding energy. It's that between two peaks of one sample, with one Fermi level, in the limit of few defects. A defect that moves the Fermi level also moves all the peaks together, which isn't counted. A charged defect's own potential is counted, with no screening by free carriers or by a nearby defect of the other sign. The initial-state part is from the Kohn–Sham core level in the ground state, and the screening part is the rest, which is negative where the electrons screen the hole better than at the reference. The final state is the one that an SCF with a closed shell reached, and there are no satellites, widths or intensities. Few atoms lie beside a dilute defect, so a shift doesn't show that its peak could be seen. A small v is a vacancy.", "lab_check": "This method missed its lab check, whose mark was a mean miss of 25%. On 36 shifts of a host's atom with one or two known bonds changed, r²SCAN's mean miss was 0.63 eV, or 56% of the measured shifts' mean size (59% in HSE06 and 52% in PBEsol). Of the 34 that were measured at 0.3 eV or more, it gave 33 the right sign and 1 almost no shift, but it gave the smaller shift of Si–H in silicon the wrong sign. All are lines of O, C, Si, Ge or As, so no metal's line was checked, and none was measured at a lone defect in a bulk crystal. They are of the same bond at a surface, at an interface or in a film, where its strain, screening and charge differ. Our shift was too large in 13 of the 14 where our defect was charged (mostly O–H), and too small in 15 of the 22 where it was neutral. On 6 shifts between two forms of a guest, mostly in heavily doped or implanted samples, r²SCAN's mean miss was 2.55 eV (89%), with every sign right. Most of that miss is from two shifts in SiO₂ between forms of opposite charge, which it made about 2.5 times too large.", "known_error": "In our tests in r²SCAN, a cell about twice as large moved 35 shifts at 16 charged defects by a mean 0.02 eV (1.5% of their mean size) and at most 0.08, and 12 shifts at 6 neutral ones by a mean 0.04 eV (6%) and at most 0.15, at a deep defect in silicon. A cutoff of 600 eV with harder PAW files for the light elements moved 20 shifts by a mean 0.01 eV (0.7%). Like atoms' core levels in the perfect cells differ by up to 0.04 eV, and mostly by under 0.01, so a shift of under 0.1 eV means little. Searching 61 defects again, with three times the random moves, found a lower state at 7 of their 183 stable charges (4%).", "notes": ["For Be 1s, r²SCAN's initial-state shifts are rough, and so are its screening parts. The whole shifts aren't affected."], "lines": [{"line": "Be 1s", "atom": "Be1", "which": "the defect's own Be", "neighbours_in_r²SCAN": "4 N at 1.79 to 1.93 Å", "Bader_charge_in_r²SCAN_e": 1.71, "against": "the line of Be_Ga(-1) in the same crystal", "shift_eV": {"r²SCAN": 0.52, "HSE06": 0.54, "PBEsol": 0.51}, "agreement_between_methods": "The three methods agree on the sign. They span 0.03 eV, or 6% of their mean size.", "alignment_and_images_included_in_r²SCAN_eV": 0.32, "reference_sites_in_r²SCAN": [{"neighbours": "4 N at 1.82 to 1.83 Å", "Bader_charge_e": 1.71}]}, {"line": "Ge 2p", "atom": "Ge2", "which": "the defect's own Ge", "neighbours_in_r²SCAN": "4 N at 1.86 to 1.91 Å", "Bader_charge_in_r²SCAN_e": 2.01, "against": "the line of Ge_Ga(+1) in the same crystal", "shift_eV": {"r²SCAN": -0.5, "HSE06": -0.51, "PBEsol": -0.49}, "agreement_between_methods": "The three methods agree on the sign. They span 0.02 eV, or 4% of their mean size.", "parts_in_r²SCAN_eV": {"initial_state": -0.51, "screening": 0.01}, "alignment_and_images_included_in_r²SCAN_eV": -0.39, "reference_sites_in_r²SCAN": [{"neighbours": "4 N at 1.88 to 1.89 Å", "Bader_charge_e": 2.03}]}, {"line": "N 1s", "atom": "N6", "which": "the N whose bonds the defect changes most, or one of several such, which is on or near a site of its own, 1.9 Å from the nearest part of the defect", "neighbours_in_r²SCAN": "1 Ge at 1.86 Å, 1 Be at 1.93 Å and 2 Ga at 1.97 Å", "Bader_charge_in_r²SCAN_e": -1.69, "against": "the line of N in the perfect crystal", "shift_eV": {"r²SCAN": 0.14, "HSE06": 0.15, "PBEsol": 0.13}, "agreement_between_methods": "The three methods agree on the sign. They span 0.02 eV, or 14% of their mean size.", "parts_in_r²SCAN_eV": {"initial_state": 0.12, "screening": 0.02}, "alignment_and_images_included_in_r²SCAN_eV": -0.07, "reference_sites_in_r²SCAN": [{"neighbours": "4 Ga at 1.95 Å", "Bader_charge_e": -1.61}]}], "structure_in_r²SCAN": {"shape": "One Be lies on a 4-fold site of Ga, with 4 N at 1.79 to 1.93 Å. One Ge lies on a 4-fold site of Ga, with 4 N at 1.86 to 1.91 Å. Those two atoms are 3.16 Å apart.", "largest_force_eV_per_Å": 0.02, "triplet_above_the_closed_shell_at_this_structure_and_k_point_eV": 3.12, "nearest_and_most_shifted_atoms": {"columns": "atom, x, y and z (Å from the defect's middle), Bader charge (e), and initial-state shift (eV; Be 1s, Ga 2p, Ge 2p and N 1s) from its own site in the perfect crystal, or for one of the defect's own atoms from its reference", "rows": ["Be1 -0.774 0.447 -1.301 +1.71 +0.47", "Ge2 0.774 -0.446 1.302 +2.01 -0.51", "N3 0.700 -0.404 -1.857 -1.74 -0.45", "N4 -2.262 -0.403 -1.843 -1.74 -0.51", "N5 -0.783 2.163 -1.844 -1.74 -0.51", "N6 -0.731 0.423 0.631 -1.69 +0.12", "N7 2.343 0.424 0.719 -1.61 +0.54", "N8 0.807 -2.241 0.720 -1.61 +0.54", "N9 0.804 -0.463 3.212 -1.61 +0.58", "Ga10 0.776 -0.449 -3.805 +1.61 -0.14", "Ga11 -2.350 -0.450 -3.791 +1.60 -0.16", "Ga12 -0.790 2.260 -3.790 +1.60 -0.16", "Ga13 2.331 0.447 -1.283 +1.61 +0.03", "Ga14 0.779 -2.244 -1.284 +1.61 +0.03", "Ga15 -2.350 -2.250 -1.261 +1.61 -0.14", "Ga16 0.770 3.164 -1.262 +1.61 -0.14", "N17 -0.788 0.455 -4.505 -1.61 -0.21", "Ga18 0.810 -2.317 3.926 +1.61 +0.21"]}, "references": {"Be_Ga(-1)": "One Be lies on a 4-fold site of Ga, with 4 N at 1.82 to 1.83 Å.", "Ge_Ga(+1)": "One Ge lies on a 4-fold site of Ga, with 4 N at 1.88 to 1.89 Å."}, "primitive_cell_Å": ["3.1839 0.0000 0.0000", "-1.5920 2.7574 0.0000", "0.0000 0.0000 5.1846"], "supercell_matrix": [[3, -1, 1], [-2, -3, 2], [1, -2, -2]], "nearest_image_Å": 12.6}, "run_times": ["r²SCAN relaxation in VASP, with core levels and a triplet's single point, 3 runs (156 atoms): 1,068 to 1,662 s each on 16 vCPUs (AMD EPYC, Intel Xeon).", "r²SCAN relaxation of the perfect cell in VASP, with core levels (156 atoms): 701 s on 16 vCPUs (AMD EPYC).", "r²SCAN single point in VASP, and its Bader charges in critic2, 4 runs (156 atoms): 556 to 809 s each on 16 vCPUs (AMD EPYC).", "r²SCAN single points without a core hole and with each, in VASP, from a semilocal warm-up, 4 runs (156 atoms): 855 to 1,831 s each on 16 vCPUs (AMD EPYC, Intel Xeon).", "HSE06 single point without a core hole, in VASP, from a semilocal warm-up, 4 runs (156 atoms): 2,085 to 3,015 s each on 16 vCPUs (AMD EPYC, Intel Xeon).", "HSE06 single point with a core hole, in VASP, from a semilocal warm-up, 6 runs (156 atoms): 1,786 to 4,526 s each on 16 vCPUs (AMD EPYC, Intel Xeon).", "PBEsol single points without a core hole and with each, in VASP, from a semilocal warm-up, 4 runs (156 atoms): 486 to 1,345 s each on 16 vCPUs (AMD EPYC).", "PBEsol single point without a core hole, in VASP, from a semilocal warm-up (156 atoms): 181 s on 16 vCPUs (Intel Xeon)."]}